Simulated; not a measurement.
{"formula": "Zr4GaAsN2", "space_group": "P-6m2", "property": "electric field gradients and quadrupole couplings", "method": {"name": "r²SCAN", "program": "dft", "known_error": "In our tests on 74 crystals, 83 quadrupole couplings of various elements lay typically 10% from the measured ones, and within 25% four times in five, though small ones can be far off."}, "notes": ["The gradients are for atoms at rest. Vzz is the tensor's principal value of largest size. A coupling is the size of eQVzz/h, for the isotope's tabulated quadrupole moment Q (Stone, IAEA, INDC(NDS)-0833, 2021). A site's number counts its element's sites in the structure's order.", "At Zr1, Zr2, Ga and N, a coarser mesh of k-points may change the gradient by up to a quarter, or by 0.04 × 10²¹ V/m² where it is small."], "structure": {"cell": {"a": 3.36, "c": 13.105}, "sites": [["Zr", "2g", 0, 0, 0.3554], ["Zr", "2h", "1/3", "2/3", 0.1672], ["Ga", "1a", 0, 0, 0], ["As", "1d", "1/3", "2/3", 0.5], ["N", "2i", "2/3", "1/3", 0.2594]], "relaxed_in": "r²SCAN", "starting_structure": "a calculated one from the Open Quantum Materials Database"}, "values": {"sites": {"Zr1": {"Vzz_1e21_V_per_m2": -0.69, "asymmetry": 0.0, "isotope": "91Zr", "quadrupole_coupling_size_MHz": 2.92, "highest_NQR_line_MHz": 0.877}, "Zr2": {"Vzz_1e21_V_per_m2": 2.21, "asymmetry": 0.0, "isotope": "91Zr", "quadrupole_coupling_size_MHz": 9.41, "highest_NQR_line_MHz": 2.82}, "Ga": {"Vzz_1e21_V_per_m2": -16.6, "asymmetry": 0.0, "isotope": "69Ga", "quadrupole_coupling_size_MHz": 68.8, "highest_NQR_line_MHz": 34.4}, "As": {"Vzz_1e21_V_per_m2": -1.05, "asymmetry": 0.0, "Vzz_axis": "along c", "isotope": "75As", "quadrupole_coupling_size_MHz": 7.89, "highest_NQR_line_MHz": 3.94}, "N": {"Vzz_1e21_V_per_m2": -0.18, "asymmetry": 0.0, "isotope": "14N", "quadrupole_coupling_size_MHz": 0.088, "highest_NQR_line_MHz": 0.066}}}, "ground_state": {"method": "r²SCAN", "program": "dft", "energy_above_hull_meV_per_atom": 112, "magnetic_order": "none"}, "notes_on_the_results": {"notes": ["By Löwdin's projections, As's p orbital along the axis of Vzz holds 1.32 electrons, and the two across it 1.26 each on average. These counts move charge from anions to cations, so they compare only between sites with like neighbours, and to about 0.03 electron. In our tests an imbalance of under 0.2 electron followed the gradient poorly."]}, "run_times": {"this_property": ["r²SCAN single point with electric field gradients (8 atoms, 4,032 k-points): 25 s on 16 vCPUs (Intel Xeon).", "r²SCAN single point with electric field gradients (8 atoms, 1,805 k-points): 30 s on 4 vCPUs (AMD EPYC).", "r²SCAN single point (8 atoms, 900 k-points): 31 s on 4 vCPUs (AMD EPYC).", "Together these used 11 vCPU-minutes."]}}